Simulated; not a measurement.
{"formula": "MgNiGe2O6", "space_group": "C2/c", "property": "orbital make-up of the electronic states", "method": {"name": "r²SCAN+U (U = 2.4 eV on Ni), with Löwdin's projections of the states", "program": "our DFT code", "known_error": "In our tests on eleven compounds of Cr to Ni, VASP's U, which acts on other orbitals than our DFT code's, gave the d states 1 to 9 points more of the valence edge, in one made the lowest empty state another band's, and moved the d states' centre up by up to 0.4 eV and the anion's p down by up to 0.6 in the five where those were compared, while another choice of orbitals often changes a share by 10 to 60% of itself."}, "notes": ["Our DFT code projects the states on free atoms' orbitals, made orthogonal by Löwdin's method, and our own script averages over energy, so counts and shares are approximate.", "A shell's centre is the mean energy of the middle 80% of its filled states, over all its element's atoms, and its marks are the means around their 10% and 90% points. Its count includes its share of the bonds, so a formally empty shell has one too.", "What a shell has below the lowest energy that is counted, as in the 2s bands of N, O and F, is left out, so its count can be short.", "Energies are from the valence-band top, and states are counted down to −12 eV, or −17 for Ge 4s. A shell may have gaps between its marks, so its centre is a mean and needn't be a level. Weight in a distant band can pull a mark far out, and the centre too.", "The U lowers the filled states of the shell that it acts on and raises the empty ones, so these figures depend on its size.", "The shares of the highest filled and the lowest empty state are means over any states that are degenerate with them. Those within 0.3 eV can differ, since a flatter band nearby can outweigh that state.", "The remaining notes are on the crystal's structure and ground state.", "In our tests on oxides of divalent Mn or Ni, the gap in r²SCAN with a U was mostly too narrow, by up to 1.8 eV.", "r²SCAN+U can choose the wrong magnetic order, or give one to a crystal that really has none."], "caution": "Some of these results are doubtful; see the notes after them.", "values": {"filled_shells": {"Ni 3d": {"electrons_per_atom": 8.2, "centre_eV": -2.15, "lower_mark_eV": -4.9, "upper_mark_eV": -0.6}, "Ge 4s": {"electrons_per_atom": 0.5, "centre_eV": -7.88, "lower_mark_eV": -8.8, "upper_mark_eV": -5.3}, "Ge 4p": {"electrons_per_atom": 1.0, "centre_eV": -4.8, "lower_mark_eV": -6.5, "upper_mark_eV": -2.3}, "O 2p": {"electrons_per_atom": 5.1, "centre_eV": -3.1, "lower_mark_eV": -6.3, "upper_mark_eV": -0.8}}, "shares_within_0.3_eV_of_the_valence_band_top_percent": {"O 2p": 72, "Ni 3d": 24, "Ge 4p": 1, "the rest": 2}, "shares_within_0.3_eV_of_the_conduction_band_bottom_percent": {"Ge 4s": 31, "O 2p": 14, "Ge 4p": 2, "the rest": 53}, "shares_of_the_highest_filled_state_percent": {"O 2p": 77, "Ni 3d": 20, "Ge 4p": 1, "the rest": 2}, "shares_of_the_lowest_empty_state_percent": {"Ge 4s": 31, "O 2p": 11, "Ge 4p": 1, "the rest": 57}}, "structure": {"cell": {"a": 9.601, "b": 8.891, "c": 5.153, "beta": 100.7}, "sites": [["Mg", "4e", 0, 0.2328, 0.25], ["Ni", "4e", 0, 0.5913, 0.25], ["Ge", "8f", 0.199, 0.0947, 0.7936], ["O", "8f", 0.1162, 0.4095, 0.1306], ["O", "8f", 0.1173, 0.2439, 0.6186], ["O", "8f", 0.1383, 0.0704, 0.1017]], "relaxed_in": "r²SCAN+U (U = 2.4 eV on Ni)", "starting_structure": "a calculated one from the Materials Project"}, "ground_state": {"method": "r²SCAN+U", "program": "our DFT code", "energy_above_hull_meV_per_atom": 13, "magnetic_order": "antiferromagnetic"}, "notes_on_the_results": {"notes": ["The rest of the states lies in shells that aren't named, such as most elements' outer s, or in no orbital, as between the atoms. At the conduction-band bottom it is so large that the named shells are a poor description. Most metals' empty p shells aren't projected on, so their neighbours' counts and shares take in part of that weight."]}, "run_times": {"this_property": ["Our DFT code, r²SCAN+U single point with density of states (40 atoms, 45 k-points, 462-point k-mesh for the density of states, spin-polarised): 9.3 min on 16 vCPUs (AMD EPYC)."]}}